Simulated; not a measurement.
{"formula": "Zr4AuN2", "space_group": "Cmcm", "property": "plasma frequency and Fermi velocity", "method": {"name": "r²SCAN", "program": "The DFT code and BoltzTraP2 26.3.1", "known_error": "In our tests on 28 metals, its plasma frequencies missed the measured ones by 13% in the median and were mostly too high, most of all in the magnets Fe and FeSn, at 1.7 and 2.6 times the measured."}, "notes": ["BoltzTraP2 interpolated the bands from 420 irreducible k-points. The sums over the Fermi surface are at 300 K, without spin–orbit coupling. The plasma frequency is Drude's, unscreened. All electrons are taken to have one mean free path λ, which isn't calculated. Correlations that make electrons heavier are left out."], "structure": {"cell": {"a": 3.357, "b": 11.281, "c": 11.863}, "sites": [["Zr", "4a", 0, 0, 0], ["Zr", "4c", 0, 0.4192, 0.25], ["Zr", "8f", 0, 0.2596, 0.6033], ["Au", "4c", 0, 0.115, 0.25], ["N", "8f", 0, 0.3678, 0.0613]], "relaxed_in": "r²SCAN", "starting_structure": "a calculated one from the Alexandria database"}, "values": {"plasma_frequency_eV": 3.06, "rms_fermi_velocity_1e5_m_per_s": 3.78, "resistivity_times_mean_free_path_1e-16_ohm_m2": 21.0, "lowest_plasma_frequency_eV": 2.52, "highest_plasma_frequency_eV": 3.73, "resistivity_times_mean_free_path_along_best_axis_1e-16_ohm_m2": 14.9, "resistivity_times_mean_free_path_along_worst_axis_1e-16_ohm_m2": 29.1}, "ground_state": {"method": "r²SCAN", "program": "dft", "energy_above_hull_meV_per_atom": 31, "magnetic_order": "none"}, "notes_on_the_results": {"notes": ["The plasma frequency is 3.73 eV along a, 2.79 along b and 2.52 along c, with a root mean square of 3.06. On their own k-mesh, these sums have 0.40 states per eV and atom at the Fermi level.", "The resistivity times λ is 14.9 × 10⁻¹⁶ Ω m² along a, 24.3 along b and 29.1 along c, with a harmonic mean of 21.0."]}, "run_times": {"this_property": ["r²SCAN single point with band energies, 5 runs (14 atoms, 192 k-points): from 11 s (bands at 68 k-points) to 30 s (bands at 320 k-points) on 16 vCPUs (AMD EPYC), summing to 1.8 min.", "BoltzTraP2, band interpolation and Boltzmann transport, 3 runs (14 atoms, 8 bands): from 3 s (68 irreducible k-points) to 5 s (190 irreducible k-points) on 4 vCPUs (AMD EPYC), summing to 12 s.", "Together these used 30 vCPU-minutes."]}}